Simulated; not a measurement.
{"formula": "WMoRh", "space_group": "I4mm", "property": "plasma frequency and Fermi velocity", "method": {"name": "r²SCAN", "program": "The DFT code and BoltzTraP2 26.3.1", "known_error": "In our tests on 28 metals, its plasma frequencies missed the measured ones by 13% in the median and were mostly too high, most of all in the magnets Fe and FeSn, at 1.7 and 2.6 times the measured."}, "notes": ["BoltzTraP2 interpolated the bands from 387 irreducible k-points. The sums over the Fermi surface are at 300 K, without spin–orbit coupling. The plasma frequency is Drude's, unscreened. All electrons are taken to have one mean free path λ, which isn't calculated. Correlations that make electrons heavier are left out."], "structure": {"cell": {"a": 2.71, "c": 12.291}, "sites": [["W", "2a", 0, 0, 0], ["Mo", "2a", 0, 0, 0.3181], ["Rh", "2a", 0, 0, 0.6582]], "relaxed_in": "r²SCAN", "starting_structure": "a calculated one from the Alexandria database"}, "values": {"plasma_frequency_eV": 6.03, "rms_fermi_velocity_1e5_m_per_s": 7.33, "resistivity_times_mean_free_path_1e-16_ohm_m2": 10.4, "lowest_plasma_frequency_eV": 5.4, "highest_plasma_frequency_eV": 6.31, "resistivity_times_mean_free_path_along_best_axis_1e-16_ohm_m2": 9.41, "resistivity_times_mean_free_path_along_worst_axis_1e-16_ohm_m2": 13.1}, "ground_state": {"method": "r²SCAN", "program": "dft", "energy_above_hull_meV_per_atom": 102, "magnetic_order": "none"}, "notes_on_the_results": {"notes": ["The plasma frequency is 6.31 eV in the ab plane and 5.40 along c, with a root mean square of 6.03. On their own k-mesh, these sums have 0.39 states per eV and atom at the Fermi level.", "The resistivity times λ is 9.41 × 10⁻¹⁶ Ω m² in the ab plane and 13.1 along c, with a harmonic mean of 10.4.", "The remaining notes are on the crystal's structure and ground state.", "The crystal's relaxation began in space group Fmm2 with 3 atoms in the primitive cell, and ended within 0.03 Å of the higher symmetry of space group I4mm."]}, "run_times": {"this_property": ["r²SCAN single point with band energies, 3 runs (3 atoms, 1,125 k-points): from 15 s (bands at 157 k-points) to 23 s (bands at 320 k-points) on 4 vCPUs (Intel Xeon), summing to 57 s.", "BoltzTraP2, band interpolation and Boltzmann transport, 2 runs (3 atoms): 11 s (5 bands, 157 irreducible k-points) and 19 s (6 bands, 387 irreducible k-points) on 4 vCPUs (AMD EPYC).", "Together these used 5.8 vCPU-minutes."]}}